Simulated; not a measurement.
{"formula": "C5H12ClNO", "space_group": "P2_1/c", "property": "Bader charges", "method": {"name": "r²SCAN+rVV10, with Bader's analysis of the density", "program": "our DFT code", "known_error": "In our tests on over 100 crystals, our DFT code's and VASP's mean charges of an element differed by 0.01 e in the median, and by about 0.3 e at most, in perchlorates, where our DFT code's match a calculation with all the electrons."}, "notes": ["Sites are numbered by element in the order of the structure's list, and are given only where an element's atoms differ by 0.05 e or more.", "A Bader charge is not an oxidation state: in a salt it's usually smaller, and in an alloy it also counts how the atoms share the space.", "Our own script averages the atoms' charges, and gives any maximum of the density on a bond between two like atoms of a non-metal or metalloid to those atoms.", "The remaining notes are on the crystal's structure and ground state.", "In a crystal of molecules, the gap in r²SCAN+rVV10 was typically 35 to 45% narrower than by G₀W₀ in our tests."], "structure": {"cell": {"a": 5.154, "b": 25.162, "c": 5.058, "beta": 96.11}, "sites": [["C", "4e", 0.0163, 0.085, 0.1441], ["C", "4e", 0.0541, 0.6423, 0.4214], ["C", "4e", 0.1062, 0.0775, 0.4364], ["C", "4e", 0.1766, 0.1785, 0.1711], ["C", "4e", 0.3267, 0.1169, 0.5198], ["H", "4e", 0.0581, 0.5844, 0.9473], ["H", "4e", 0.1132, 0.6475, 0.6336], ["H", "4e", 0.1231, 0.2199, 0.1308], ["H", "4e", 0.1087, 0.1844, 0.5552], ["H", "4e", 0.1642, 0.0703, 0.0232], ["H", "4e", 0.1743, 0.0368, 0.4756], ["H", "4e", 0.2198, 0.6541, 0.3161], ["H", "4e", 0.2718, 0.7416, 0.756], ["H", "4e", 0.3441, 0.1697, 0.0618], ["H", "4e", 0.3867, 0.1135, 0.7325], ["H", "4e", 0.4499, 0.7075, 0.9625], ["H", "4e", 0.4972, 0.1065, 0.4186], ["O", "4e", 0.2755, 0.7254, 0.9326], ["N", "4e", 0.2607, 0.1724, 0.4555], ["Cl", "4e", 0.266, 0.5427, 0.4516]], "relaxed_in": "r²SCAN+rVV10", "starting_structure": "a measured one from the Crystallography Open Database"}, "values": {"mean_charges_e": {"C": 0.17, "H": 0.16, "O": -1.28, "N": -1.11, "Cl": -0.33}, "charges_of_unlike_sites_e": {"C1": 0.11, "C2": 0.01, "C3": 0.01, "C4": 0.35, "C5": 0.34, "H1": 0.01, "H2": 0.03, "H3": 0.05, "H4": 0.4, "H5": 0.07, "H6": 0.04, "H7": 0.02, "H8": 0.62, "H9": 0.01, "H10": 0.03, "H11": 0.61, "H12": 0.02}, "mean_basin_volumes_Å3": {"C": 7.7, "H": 5.2, "O": 18.8, "N": 12.2, "Cl": 29.1}}, "ground_state": {"method": "r²SCAN+rVV10", "program": "our DFT code", "energy_above_hull_meV_per_atom": 144, "magnetic_order": "none"}, "notes_on_the_results": {"notes": ["The remaining notes are on the crystal's structure and ground state.", "Its volume ends 8% smaller than in the measured structure from which it began. The calculation leaves out thermal and zero-point expansion.", "Another structure of this formula, a measured one (COD 7219502) in space group P2_1/c too, made of separate Cl and C₅H₁₂ON groups, lies 41 meV per atom below the crystal."]}, "run_times": {"this_property": ["Our DFT code, r²SCAN+rVV10 single point with Bader charges (80 atoms, 56 k-points): 40 s on 16 vCPUs (Intel Xeon)."]}}